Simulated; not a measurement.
{"formula": "NaMnO2", "space_group": "Pmmn", "property": "orbital make-up of the electronic states", "method": {"name": "r²SCAN+U (U = 1.7 eV on Mn), with Löwdin's projections of the states", "program": "our DFT code", "known_error": "In our tests on eleven compounds of Cr to Ni, VASP's U, which acts on other orbitals than our DFT code's, gave the d states 1 to 9 points more of the valence edge, in one made the lowest empty state another band's, and moved the d states' centre up by up to 0.4 eV and the anion's p down by up to 0.6 in the five where those were compared, while another choice of orbitals often changes a share by 10 to 60% of itself."}, "notes": ["Our DFT code projects the states on free atoms' orbitals, made orthogonal by Löwdin's method, and our own script averages over energy, so counts and shares are approximate.", "A shell's centre is the mean energy of the middle 80% of its filled states, over all its element's atoms, and its marks are the means around their 10% and 90% points. Its count includes its share of the bonds, so a formally empty shell has one too.", "What a shell has below the lowest energy that is counted, as in the 2s bands of N, O and F, is left out, so its count can be short.", "Energies are from the valence-band top, and states are counted down to −12 eV. A shell may have gaps between its marks, so its centre is a mean and needn't be a level. Weight in a distant band can pull a mark far out, and the centre too.", "The U lowers the filled states of the shell that it acts on and raises the empty ones, so these figures depend on its size.", "The shares of the highest filled and the lowest empty state are means over any states that are degenerate with them. Those within 0.3 eV can differ, since a flatter band nearby can outweigh that state.", "The rest of the states lies in shells that aren't named, such as most elements' outer s, or in no orbital, as between the atoms. Most metals' empty p shells aren't projected on, so their neighbours' counts and shares take in part of that weight.", "The remaining notes are on the crystal's structure and ground state.", "In our tests on oxides, the gap in r²SCAN with a U missed measured ones by 0.5 eV on average, and was about as often too wide as too narrow.", "r²SCAN+U can choose the wrong magnetic order, or give one to a crystal that really has none."], "caution": "The crystal's structure or ground state is in some doubt; see the notes after the results.", "structure": {"origin_choice": 2, "cell": {"a": 2.865, "b": 4.772, "c": 6.306}, "sites": [["Na", "2a", 0.25, 0.25, 0.122], ["Mn", "2a", 0.25, 0.25, 0.6238], ["O", "2b", 0.25, 0.75, 0.1727], ["O", "2b", 0.25, 0.75, 0.5839]], "relaxed_in": "r²SCAN+U (U = 1.7 eV on Mn)", "starting_structure": "a measured one from the Crystallography Open Database"}, "values": {"filled_shells": {"Mn 3d": {"electrons_per_atom": 4.9, "centre_eV": -3.48, "lower_mark_eV": -5.5, "upper_mark_eV": -1.0}, "O 2p": {"electrons_per_atom": 5.2, "centre_eV": -3.09, "lower_mark_eV": -5.2, "upper_mark_eV": -1.3}}, "shares_within_0.3_eV_of_the_valence_band_top_percent": {"O 2p": 60, "Mn 3d": 36, "the rest": 3}, "shares_within_0.3_eV_of_the_conduction_band_bottom_percent": {"Mn 3d": 55, "O 2p": 37, "the rest": 9}, "shares_of_the_highest_filled_state_percent": {"O 2p": 66, "Mn 3d": 32, "the rest": 3}, "shares_of_the_lowest_empty_state_percent": {"Mn 3d": 56, "O 2p": 31, "the rest": 13}}, "ground_state": {"method": "r²SCAN+U", "program": "our DFT code", "energy_above_hull_meV_per_atom": 0, "magnetic_order": "antiferromagnetic"}, "notes_on_the_results": {"notes": ["The remaining notes are on the crystal's structure and ground state.", "The electrons with a U may settle in several states, and this is the lowest that a search found in this cell."]}, "run_times": {"this_property": ["Our DFT code, r²SCAN+U single point with density of states (16 atoms, 6×6×6 k-mesh, 12×12×12 k-mesh for the density of states, spin-polarised): 91 s on 16 vCPUs (AMD EPYC)."]}}